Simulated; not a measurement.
{"formula": "TaNb6Mo2", "space_group": "C2/m", "property": "plasma frequency and Fermi velocity", "method": {"name": "r²SCAN", "program": "The DFT code and BoltzTraP2 26.3.1", "known_error": "In our tests on 28 metals, its plasma frequencies missed the measured ones by 13% in the median and were mostly too high, most of all in the magnets Fe and FeSn, at 1.7 and 2.6 times the measured."}, "notes": ["BoltzTraP2 interpolated the bands from 7718 irreducible k-points. The sums over the Fermi surface are at 300 K, without spin–orbit coupling. The plasma frequency is Drude's, unscreened. All electrons are taken to have one mean free path λ, which isn't calculated. Correlations that make electrons heavier are left out."], "values": {"plasma_frequency_eV": 6.12, "rms_fermi_velocity_1e5_m_per_s": 4.81, "resistivity_times_mean_free_path_1e-16_ohm_m2": 7.0, "lowest_plasma_frequency_eV": 5.34, "highest_plasma_frequency_eV": 7.22, "resistivity_times_mean_free_path_along_best_axis_1e-16_ohm_m2": 4.94, "resistivity_times_mean_free_path_along_worst_axis_1e-16_ohm_m2": 9.28}, "structure": {"cell": {"a": 10.423, "b": 3.248, "c": 9.856, "beta": 110.05}, "sites": [["Ta", "2a", 0, 0, 0], ["Nb", "4i", 0.0046, 0, 0.3287], ["Nb", "4i", 0.3264, 0, 0.1135], ["Nb", "4i", 0.3309, 0, 0.4383], ["Mo", "4i", 0.3353, 0, 0.7781]], "relaxed_in": "r²SCAN", "starting_structure": "a calculated one from the Alexandria database"}, "ground_state": {"method": "r²SCAN", "program": "dft", "energy_above_hull_meV_per_atom": 5, "magnetic_order": "none"}, "notes_on_the_results": {"notes": ["The plasma frequency is 7.22 eV along b, 5.63 at 18° from the normal to the ab plane and 5.34 at 18° from a, with a root mean square of 6.12. On their own k-mesh, these sums have 1.08 states per eV and atom at the Fermi level.", "The resistivity times λ is 4.94 × 10⁻¹⁶ Ω m² along b, 8.43 at 14° from the normal to the ab plane and 9.28 at 14° from a, with a harmonic mean of 7.00."]}, "run_times": {"this_property": ["r²SCAN single point with band energies, 15 runs (9 atoms, 288 k-points): from 9 s (bands at 132 k-points) to 29 s (bands at 1,384 k-points) on 16 vCPUs (AMD EPYC), summing to 5.5 min.", "BoltzTraP2, band interpolation and Boltzmann transport, 4 runs (9 atoms): from 7 s (11 bands, 132 irreducible k-points) to 38 s (12 bands, 2,769 irreducible k-points) on 4 vCPUs (AMD EPYC), summing to 67 s.", "BoltzTraP2, band interpolation and Boltzmann transport (9 atoms, 12 bands, 7,718 irreducible k-points): 2.7 min on 32 vCPUs (Intel Xeon).", "Together these used 3.0 vCPU-hours."]}}